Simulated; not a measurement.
{"formula": "K3ScU2S6", "space_group": "C2/m", "property": "magnetic ground state among collinear orders", "method": {"name": "r²SCAN+rVV10", "program": "dft", "known_error": "On compounds of Ce, Yb and the actinides in our tests, it told rightly whether a magnet has a net moment or is an antiferromagnet in 29 of 41, and gave moments to 30 of 43 that have no magnetic order. Its competing phases and elements may have used any of our builds. Put on one zero, their energies agreed within 0.13 meV per atom in nine of ten, but about one magnetic run in fifty ended in another state."}, "notes": ["The moments are spins alone, and a site's is that within a sphere whose radius is about 0.4 of its atom's shortest bond.", "The values with spin–orbit coupling rest on a further run, with no atom moved and the spins started along c. All the others leave it out. A small change in an actinide's spin doesn't show that the coupling matters little.", "The polarisation is averaged over about 0.1 eV.", "A partly filled 5f shell has several states in r²SCAN, and a calculation can end in one that is up to 0.1 eV per atom above the lowest, with another gap and another ranking of the magnetic orders.", "The moments on uranium are the spins alone, without the orbital moment, which opposes the spin and is usually as large or larger. The real moments on uranium, and their order, may be quite different, or they may vanish.", "r²SCAN+rVV10 can give a metal moments that are too large, or that the real one lacks, and can choose the wrong order."], "caution": "Some of these results are doubtful; see the notes after them.", "values": {"magnetic_order": "ferromagnetic", "kind_of_order_is_decided_in_this_method": false, "net_moment_μB_per_formula_unit": 6.0, "magnetisation_T": 0.23, "site_moments_μB": {"Sc": 0.13, "U": 2.51}, "spin_polarisation_at_fermi_level_percent": 100, "whole_band_gap_of_the_insulating_spin_eV": 2.95, "with_spin_orbit": {"sizes_of_spin_moments_μB": {"Sc": 0.16, "U": 2.35}, "net_spin_moment_μB_per_formula_unit": 5.77}, "without_it_on_the_same_k_points": {"sizes_of_spin_moments_μB": {"Sc": 0.13, "U": 2.51}, "net_spin_moment_μB_per_formula_unit": 6.0}, "list_of_orders": [{"order": "parallel spins", "energy_meV_per_magnetic_atom": 0}, {"order": "spins opposed in none of the U–U pairs at 4.02 Å, none at 4.04 Å and all at 7.63 Å", "energy_meV_per_magnetic_atom": 1.2}, {"order": "spins opposed in half of the U–U pairs at 4.02 Å, none at 4.04 Å and half at 7.63 Å", "energy_meV_per_magnetic_atom": 3.3}, {"order": "spins opposed in 1/4 of the U–U pairs at 4.02 Å, half at 4.04 Å and 1/4 at 7.63 Å", "energy_meV_per_magnetic_atom": 8.7}, {"order": "spins opposed in all of the U–U pairs at 4.02 Å, none at 4.04 Å and none at 7.63 Å", "energy_meV_per_magnetic_atom": 34}]}, "structure": {"cell": {"a": 6.978, "b": 12.082, "c": 7.634, "beta": 107.8}, "sites": [["K", "2a", 0, 0, 0], ["K", "4g", 0, 0.3317, 0], ["Sc", "2d", 0, 0.5, 0.5], ["U", "4h", 0, 0.1673, 0.5], ["S", "4i", 0.2507, 0, 0.7037], ["S", "8j", 0.2263, 0.3418, 0.7037]], "relaxed_in": "r²SCAN+rVV10", "starting_structure": "a calculated one from the Alexandria database"}, "ground_state": {"method": "r²SCAN+rVV10", "program": "dft", "energy_above_hull_meV_per_atom": 17}, "notes_on_the_results": {"notes": ["By their coarse meshes of k-points, the list's energies can be several meV off.", "The magnetic order is undecided, since the lowest states are too close to rank with confidence. One of them has opposed spins and no net moment, and the values are for another.", "This is the lowest state found from 12 collinear starts. The list's distances and energies, per U, are from rougher runs with fewer k-points, on the structure relaxed from parallel spins. With the full k-points, and relaxed only where that promised a gain, the best other state lies 1.1 meV per U higher. The list leaves out further states, from +16.1 up.", "It is a half-metal, with its gap in the minority spin. r²SCAN puts the filled 5f levels of uranium too high and the empty ones too low, which can close a gap, and then makes its magnetic order and spin polarisation unreliable.", "The ground state's bands, in r²SCAN+rVV10, touch or overlap only slightly, and that functional can close a real gap."]}}